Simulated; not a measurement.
{"formula": "Au3In2Bi", "space_group": "Cmcm", "property": "relaxed structure and formation energy", "method": {"name": "r²SCAN", "program": "dft", "known_error": "On alloys and other crystals with few anions or none in our tests, it missed measured formation enthalpies by 0.05 eV per atom and volumes by 1.5% on average. Its competing phases and elements may have used any of our builds. Put on one zero, their energies agreed within 0.13 meV per atom in nine of ten, but about one magnetic run in fifty ended in another state."}, "notes": ["A learned potential took the relaxation's first steps, and DFT finished it. No distortion of lower symmetry was looked for, except any that an order of spins or orbitals brings, so the crystal may be unstable against one.", "The values with spin–orbit coupling rest on a further run, with no atom moved. All the others leave it out.", "The hull is built from a list of measured and predicted phases of these elements, in the same method. Most of those were relaxed by a learned potential and then loosely by DFT, which in a few left the potential's cell as it was.", "In our tests the cohesive energies of 22 transition metals missed by 0.4 eV per atom on average, and a compound carries its elements' errors in proportion.", "Without spin–orbit coupling, which lowers free atoms of Tl, Pb, Bi and Po, the cohesive energy is too high.", "The states at the Fermi level are averaged over about 0.1 eV.", "A label such as Au1 counts that element's sites, in the structure's order.", "The formation energy is relative to fcc Au, tetragonal In and rhombohedral Bi.", "Our list of phases has no other structure of this formula, so none was compared."], "structure": {"cell": {"a": 13.283, "b": 7.593, "c": 5.596}, "sites": [["Au", "4a", 0, 0, 0], ["Au", "8e", 0.3207, 0, 0], ["In", "8g", 0.1629, 0.1704, 0.25], ["Bi", "4c", 0, 0.6626, 0.25]], "relaxed_in": "r²SCAN", "before_relaxation": {"source": "a guess, made by putting other elements into another crystal's structure, and relaxing or resizing it with learned potentials", "space_group": "Cmcm", "cell": {"a": 13.237, "b": 7.569, "c": 5.608}, "sites": [["Au", "4a", 0, 0, 0], ["Au", "8e", 0.3202, 0, 0], ["In", "8g", 0.1622, 0.1704, 0.25], ["Bi", "4c", 0, 0.6616, 0.25]]}}, "values": {"formation_energy_eV_per_atom": -0.192, "energy_above_hull_meV_per_atom": 4, "cohesive_energy_eV_per_atom": 3.08, "band_gap_eV": 0.0, "states_at_fermi_level_per_eV_per_atom": 0.3, "unenhanced_sommerfeld_coefficient_mJ_per_K2_per_mol_of_atoms": 0.72, "density_g_per_cm3": 12.12, "volume_Å3_per_atom": 23.52, "magnetic_order": "none", "formation_energy_with_spin_orbit_eV_per_atom": -0.185, "band_gap_with_spin_orbit_eV": 0.0, "states_at_fermi_level_with_spin_orbit_per_eV_per_atom": 0.32, "dimensions_of_bonding": 3, "is_polar": false, "nearest_neighbours_Å": {"Au–Au": 2.8, "Au–In": 2.83, "Au–Bi": 2.92}, "neighbours": {"Au1": "2 Au at 2.80 Å, 4 In at 2.88 Å and 2 Bi at 2.92 Å", "Au2": "2 Au at 2.80 Å, 4 In (2 at 2.83 and 2 at 2.88 Å) and 2 Bi at 3.03 Å", "In": "6 Au (2 at 2.83 and 4 at 2.88 Å)", "Bi": "6 Au (2 at 2.92 and 4 at 3.03 Å)"}, "shortest_distances_of_other_pairs_Å": {"Bi–Bi": 3.73, "In–Bi": 3.76, "In–In": 3.81}, "lowest_mixture_of_other_formulas": [{"formula": "Au2InBi", "space_group": "Pmmn", "share_of_atoms": 0.667, "formation_energy_eV_per_atom": -0.155, "structure_is_by_analogy": true}, {"formula": "AuIn", "space_group": "Cmcm", "share_of_atoms": 0.333, "formation_energy_eV_per_atom": -0.28, "structure_is_from": "our own calculations"}], "energy_above_that_mixture_meV_per_atom": 4}, "notes_on_the_results": {"notes": ["The relaxed crystal is itself among the listed phases, one built by analogy with a form of Au₃In₂Sb.", "No lower state came from starting with parallel spins."]}, "run_times": {"relaxation_and_ground_state": ["The learned potential PET-MAD, first guess at the structure, which DFT may not use (12 atoms): 17 s on 4 vCPUs (AMD EPYC).", "r²SCAN single point, 4 runs (12 atoms): from 11 s (120 k-points, light settings) to 20 s (120 k-points, spin-polarised, light settings) on 4 vCPUs (AMD EPYC), summing to 65 s.", "r²SCAN single point (12 atoms, 336 k-points): 12 s on 16 vCPUs (AMD EPYC).", "r²SCAN relaxation, 2 runs (12 atoms, 5 steps): 14 s (175 k-points) and 22 s (336 k-points) on 16 vCPUs.", "r²SCAN single point with band energies (12 atoms, 160 k-points, bands at 137 k-points): 18 s on 16 vCPUs (AMD EPYC).", "r²SCAN single point with density of states (12 atoms, 90 k-points, 720-point k-mesh for the density of states): 15 s on 16 vCPUs (Intel Xeon).", "r²SCAN+SOC single point with density of states (12 atoms, 90 k-points, 720-point k-mesh for the density of states): 73 s on 16 vCPUs (Intel Xeon).", "Together these used 47 vCPU-minutes."]}}